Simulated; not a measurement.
{"property": "binding of a point defect to a dislocation", "host": "AlN", "host_structure": "wurtzite", "dislocation": "threading edge (a-type) dislocation", "burgers_vector": "1/3⟨11-20⟩, 3.11 Å long", "line": "[0001]", "glide_plane": "{1-100}", "form": "4 ring (rings as seen along the line)", "defect": "Mn in place of Al", "series": ["Substitutes for Al, and its vacancy, at the threading edge (a-type) dislocation (4 ring) in AlN, by defect", "Mn in place of Al at the dislocations of AlN, by dislocation"], "definition": "The defect's energy in the perfect crystal less that at its best place found at the core, each over the same cell without it, so that a positive value means attraction. The defect is defined by the atoms added and removed, and may take any shape. The main value has the Fermi level at the middle of each method's own gap, and on each side the charge that HSE06 makes stable there, among those found. The cores' own bands keep their filling.", "cell": "A periodic cell of 680 atoms, 10.0 Å long along the line, has two straight dislocations of opposite sign. Each lies 18 Å from the nearest other, and the cell was strained to cancel its mean stress, except along the line. One dislocation takes the defect.", "method": "Plane-wave PAW DFT in our DFT code, at 0 K, with no vibrations or spin–orbit coupling. Every run has a cutoff of 330 eV (the middle of its fade, and below the program's default for many elements) and Gaussian smearing of 0.01 eV. r²SCAN relaxed the structures, at its own lattice. The values in HSE06 and a dielectric-dependent r²SCAN hybrid (23.6% exact exchange, which is 1/ε∞ in r²SCAN) are single points on those. Each supercell's energy follows our DFT code's search for lower electronic states, magnetic ones included. The reference is a perfect supercell of 672 atoms with the same length along the line. Forces are under 0.02 eV/Å, at the k-point (¼, ¼, ¼). Charged cells have Kumagai and Oba's correction, with r²SCAN's static permittivity (a mean of 8.2), and the two cells are aligned by the potential at the atoms farthest from the cores. A charge counts only where our own test finds its carriers bound to the defect, and not spread through the cell or along a core. A carrier that only a hybrid's own relaxation would trap is missed.", "search": "At the core the learned potential PET-OMat made 63 relaxations, from unlike sites and from random leaps. At each charge of the main search another learned potential relaxed 43 starts. DFT relaxed 23 structures: the lowest of those and some sites picked for their strain or bonding, and at other charges its own lowest and some with a bond opened. The perfect crystal was searched likewise, with 7 in DFT.", "known_errors": "This kind of calculation missed its small check against measurements. In Si, r²SCAN binds neutral O 44% and neutral B 90% more strongly than measured, and neutral Au 53% more weakly, though measurements average over sites. A weaker check of sites, mostly against images of nitride alloys, passed with 9 of 10: in eight cases in GaN, AlN and diamond (four from one experiment) r²SCAN puts the solute on the observed side of the core, as its size alone would, and in GaN it picks the dislocation that gathers more Al, but not the one that gathers more Mg. Binding energies in other hosts, and the charge levels, are unchecked. In 15 repeats, a cell with 1.8 times the atoms changed r²SCAN's binding by 0.025 eV (3%) on average, and by up to 0.08 eV (20%) for a charged dopant in GaAs. In 5, a longer line changed it by 0.016 eV (1%) on average. In 29 random cases, two searches from different seeds, one twice as wide and neither with exchanges of atoms, gave main values within 0.05 eV in 25. For a vacancy and an interstitial in SiC they differed by 0.6 and 0.7 eV (19 and 66%). In 6 cases the energy at some charge differed by over 0.1 eV, so the other charges and the levels are less sure. On 67 bindings in 14 semiconductors, r²SCAN in VASP differed by 0.024 eV (2%) on average, and at most by 0.18 eV (43%), for Cu in InP. That leaves out five in which VASP ended in another spin state, and those in which it gave no value. In 58 tests of r²SCAN, PBEsol and RPBE on small cells, these settings gave forces within 0.5% of those at 600 eV with the default cores.", "doubts": ["Some of these results are doubtful; see the notes after them."], "charge": {"at_the_core": -1, "in_the_perfect_crystal": -1}, "binding_energy_eV": {"r²SCAN": 1.59, "HSE06": 1.65, "dielectric-dependent r²SCAN hybrid": 1.84}, "agreement": "All find attraction. They span 0.25 eV, or 15% of their mean size.", "by_charge": {"+2": {"r²SCAN at the core": "4 N at 1.72–1.80 Å, 2.0 μB, but not stable while the clean core is neutral, so the core itself may hold these carriers", "r²SCAN in the perfect crystal": "4 N at 1.80–1.82 Å, 2.0 μB"}, "+1": {"r²SCAN at the core": "3 N at 1.77–1.81 Å, 3.0 μB", "r²SCAN in the perfect crystal": "4 N at 1.87–1.90 Å, 3.0 μB", "binding_eV": {"r²SCAN": 1.69, "HSE06": 1.64}}, "0": {"r²SCAN at the core": "4 N at 2.03–2.22 Å, 4.0 μB", "r²SCAN in the perfect crystal": "4 N at 1.92–1.99 Å, 4.0 μB", "binding_eV": {"r²SCAN": 1.94, "HSE06": 1.99}}, "−1": {"r²SCAN at the core": "5 N + 1 Al at 2.25–2.80 Å, 5.0 μB", "r²SCAN in the perfect crystal": "4 N at 2.06–2.07 Å, 5.0 μB", "binding_eV": {"r²SCAN": 1.59, "HSE06": 1.65}}, "−2": {"r²SCAN at the core": "4 N + 1 Al at 2.18–2.58 Å, 4.0 μB, but not stable while the clean core is neutral, so the core itself may hold these carriers", "r²SCAN in the perfect crystal": "4 N at 2.05–2.25 Å, 4.0 μB, and metastable, as freeing carriers to a band gains 0.60 eV"}}, "charge_levels": {"about": "Transitions between the charges that count, in eV above the perfect crystal's valence edge, so with no shallow, hydrogen-like ones. HSE06 has only the charges that r²SCAN makes stable, or nearly so, in or near its gap, at the core or in the crystal. The core's are given only within the window in which the clean core stays neutral, as judged by the clean array's bands and by opening a bond to trap two carriers, with like trials of one. Here it's narrowed by a deeper trap, which separate runs found by relaxing a guest's charged form without the guest.", "r²SCAN": {"crystal's_gap": 4.91, "in_the_perfect_crystal": {"+2/+1": 0.61, "+1/0": 1.2, "0/−1": 2.08}, "window": [0.56, 3.09], "at_the_core": {"+1/0": 0.95, "0/−1": 2.43}, "binding_eV_with_the_Fermi_level_at_the_window's_ends": [1.64, 1.59]}, "HSE06": {"crystal's_gap": 5.59, "in_the_perfect_crystal": {"+2/+1": 0.72, "+1/0": 1.3, "0/−1": 2.3}, "window": [0.63, 3.72], "at_the_core": {"+1/0": 0.95, "0/−1": 2.64}, "binding_eV_with_the_Fermi_level_at_the_window's_ends": [1.55, 1.65]}}, "by_place": {"about": "r²SCAN's binding at each unlike place that it relaxed, with the charge 0 there and in the perfect crystal.", "columns": ["x from the core's middle (Å)", "y", "the clean site's volume (% over the crystal's)", "nearest atoms", "binding (eV)"], "rows": [[0.0, 0.2, 8.5, "4 N at 2.03–2.22 Å", 1.94], [-2.2, 1.6, 12.4, "3 N at 1.84–1.97 Å", 1.55], [-1.2, -1.1, -0.9, "4 N at 1.92–2.16 Å", 1.36], [1.3, -1.2, -0.8, "4 N at 1.89–2.24 Å", 1.29], [0.0, -2.5, -8.9, "4 N at 1.87–2.00 Å", 0.38], [13.2, -0.7, -1.1, "4 N at 1.91–1.98 Å", -0.03, "between the dislocations"]]}, "structures_in_r²SCAN": {"about": "Of the main states. Atoms are given in Å from the guest, with z along the line, and at the core y normal to {1-100}. The crystal's nearest neighbours are 1.89 Å apart. A Löwdin charge depends on its basis, and suits only a comparison of the two places.", "clean_core": {"period_ang": 4.98, "in_4.98_ang_of_line": {"rings_of_3_4_5_or_7_atoms": {"4": 2}, "atoms_without_their_four_usual_neighbours": {"Al bonded to 5 N": 1, "N bonded to 5 Al": 1}}, "shortest_and_longest_bonds_ang": {"Al–N": [1.82, 2.23]}, "least_and_greatest_bond_angle_deg": [71, 149]}, "at_the_core": {"ang_from_the_core's_middle": 0.4, "side": "away from the extra half-plane (stretched)", "clean_site's_Voronoi_volume_percent_over_the_crystal's": 8.5, "clean_site's_neighbours": {"N": 5}, "electron's_potential_energy_at_the_clean_site_over_the_far_atoms'_eV": -1.18, "nearest_atoms": "5 N + 1 Al at 2.25–2.80 Å", "ang_off_its_site": 0.14, "host_atoms_that_moved_over_0.3_bonds": 0, "Lowdin_charge_e": 1.37, "moment_added_to_the_cell_muB": 5.0, "guest's_Hirshfeld_moment_muB": 4.47, "charge_correction_eV": 0.06, "atoms": ["Mn 0.00 0.00 0.00", "N -1.33 -1.73 -0.54", "N 1.35 -1.75 -0.54", "N 1.94 1.10 -0.48", "N -1.97 1.12 -0.48", "N 0.00 -0.05 2.36", "Al 0.01 -2.79 0.08", "N 0.04 -0.09 -2.94", "Al 1.80 1.06 -2.34", "Al -1.87 1.10 -2.33", "Al -1.24 -1.76 -2.36", "Al 1.27 -1.78 -2.36", "Al 1.71 2.83 0.12", "Al -1.73 2.86 0.12", "Al 1.76 1.06 2.67", "Al -1.24 -1.74 2.65", "Al -1.79 1.08 2.68"]}, "in_the_perfect_crystal": {"nearest_atoms": "4 N at 2.06–2.07 Å", "ang_off_its_site": 0.0, "host_atoms_that_moved_over_0.3_bonds": 0, "Lowdin_charge_e": 1.31, "moment_added_to_the_cell_muB": 5.0, "guest's_Hirshfeld_moment_muB": 4.25, "charge_correction_eV": 0.06, "atoms": ["Mn 0.00 0.00 0.00", "N 0.00 1.95 -0.65", "N 1.69 -0.98 -0.65", "N -1.69 -0.98 -0.65", "N 0.00 0.00 2.07", "Al 0.00 1.79 2.50", "Al 1.55 -0.90 2.50", "Al -1.55 -0.90 2.50", "Al 0.00 1.80 -2.50", "Al -1.56 -0.90 -2.50", "Al 1.56 -0.90 -2.50", "N 0.00 0.00 -3.09", "Al -3.11 -0.01 -0.01", "Al -1.55 2.70 -0.01", "Al 1.55 2.70 -0.01", "Al 3.12 -0.01 -0.01", "Al 1.57 -2.69 -0.01", "Al -1.57 -2.69 -0.01"]}}, "notes_on_the_results": {"doubts": ["With the guest replaced by Al again, the dislocation relaxed up to 0.23 eV below the clean cell in r²SCAN. In every method such a fall is taken off the binding of each state whose core has changed in that way, which the main one's hasn't. A state that is only about halfway there is unsure by the whole fall, and a level includes any difference between its two charges' falls."]}, "run_times": ["r²SCAN relaxation of the host alone in the dipole's cell, with a search for lower electronic states, in our DFT code (680 atoms): 462 s on 16 vCPUs (AMD EPYC).", "a search of a defect's sites and shapes, with the learned potential PET-OMat, 2 runs (672 to 680 atoms): 212 to 306 s each on 16 vCPUs (AMD EPYC).", "r²SCAN relaxation of the defect in the dipole's cell, with a search for lower electronic states, in our DFT code, 23 runs (680 atoms): 38 to 73 s each on one H100.", "relaxations with a learned potential, and not DFT, 10 runs (672 to 680 atoms): 4 to 19 s each on one shared H100.", "r²SCAN relaxation of the host after the guest has left, in the dipole's cell, with a search for lower electronic states, in our DFT code, 3 runs (680 atoms): 25 to 27 s each on one H100.", "HSE06 single point of the defect in the dipole's cell, with a search for lower electronic states, in our DFT code, 5 runs (680 atoms): 54 to 136 s each on one H100.", "HSE06 single point of the host alone in the dipole's cell, with a search for lower electronic states, in our DFT code (680 atoms): 38 s on one H200.", "r²SCAN relaxation of carriers that the clean core traps, in the dipole's cell, with a search for lower electronic states, in our DFT code, 4 runs (680 atoms): 784 to 5,592 s each on 16 vCPUs (AMD EPYC, Intel Xeon).", "r²SCAN relaxation of the host after the guest has left, in the dipole's cell, with a search for lower electronic states, in our DFT code (680 atoms): 2,333 s on 16 vCPUs (Intel Xeon).", "HSE06 single point of carriers that the clean core traps, in the dipole's cell, with a search for lower electronic states, in our DFT code (680 atoms): 1,411 s on 32 vCPUs (Intel Xeon).", "HSE06 single point of the host after the guest has left, in the dipole's cell, with a search for lower electronic states, in our DFT code (680 atoms): 1,830 s on 32 vCPUs (Intel Xeon).", "dielectric-dependent r²SCAN hybrid single point of the defect in the dipole's cell, with a search for lower electronic states, in our DFT code (680 atoms): 97 s on one H100.", "dielectric-dependent r²SCAN hybrid single point of the host alone in the dipole's cell, with a search for lower electronic states, in our DFT code (680 atoms): 60 s on one H200.", "r²SCAN relaxation of the host alone in the perfect supercell, with a search for lower electronic states, in our DFT code (672 atoms): 371 s on 16 vCPUs (AMD EPYC).", "r²SCAN relaxation of the defect in the perfect supercell, with a search for lower electronic states, in our DFT code, 7 runs (672 atoms): 34 to 70 s each on one H100.", "HSE06 single point of the defect in the perfect supercell, with a search for lower electronic states, in our DFT code, 4 runs (672 atoms): 49 to 117 s each on one H100.", "HSE06 single point of the host alone in the perfect supercell, with a search for lower electronic states, in our DFT code (672 atoms): 45 s on one H200.", "dielectric-dependent r²SCAN hybrid single point of the defect in the perfect supercell, with a search for lower electronic states, in our DFT code (672 atoms): 95 s on one H100.", "dielectric-dependent r²SCAN hybrid single point of the host alone in the perfect supercell, with a search for lower electronic states, in our DFT code (672 atoms): 54 s on one H200."]}